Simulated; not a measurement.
{"formula": "TiIrGe", "space_group": "P-62c", "property": "Bader charges", "method": {"name": "r²SCAN, with Bader's analysis of the density", "program": "our DFT code", "known_error": "In our tests on over 100 crystals, our DFT code's and VASP's mean charges of an element differed by 0.01 e in the median, and by about 0.3 e at most, in perchlorates, where our DFT code's match a calculation with all the electrons."}, "notes": ["Sites are numbered by element in the order of the structure's list, and are given only where an element's atoms differ by 0.05 e or more.", "A Bader charge is not an oxidation state: in a salt it's usually smaller, and in an alloy it also counts how the atoms share the space.", "Our own script averages the atoms' charges, and gives any maximum of the density on a bond between two like atoms of a non-metal or metalloid to those atoms.", "Electrons between the atoms, as in an electride, count as an atom's unless the density has a maximum there.", "The values leave out spin–orbit coupling."], "structure": {"cell": {"a": 6.859, "c": 6.826}, "sites": [["Ti", "6h", 0.0288, 0.4045, 0.25], ["Ir", "2b", 0, 0, 0.25], ["Ir", "4f", "1/3", "2/3", 0.54], ["Ge", "6g", 0.7228, 0, 0]], "relaxed_in": "r²SCAN", "starting_structure": "a calculated one from the Alexandria database"}, "values": {"mean_charges_e": {"Ti": 1.54, "Ir": -1.56, "Ge": 0.03}, "charges_of_unlike_sites_e": {"Ir1": -1.33, "Ir2": -1.68}, "mean_basin_volumes_Å3": {"Ti": 9.8, "Ir": 21.5, "Ge": 15.1}}, "ground_state": {"method": "r²SCAN", "program": "our DFT code", "energy_above_hull_meV_per_atom": 0, "magnetic_order": "none"}, "run_times": {"this_property": ["Our DFT code, r²SCAN single point with Bader charges (18 atoms, 392 k-points): 1.9 min on 4 vCPUs (Intel Xeon)."]}}